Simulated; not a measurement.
{"formula": "SrB4O7", "space_group": "Pmn2_1", "property": "relaxed structure and ground state", "method": {"name": "PBEsol", "program": "dft", "in_general": "The crystal is relaxed with density functional theory in a plane-wave PAW code, using PBEsol, a GGA functional, with spin. DFT starts from a learned potential's guess (PET-MAD or PET-OMat) where that lies near the starting structure, and from the starting structure too where the guess goes far. A few collinear magnetic orders are tried wherever a moment survives, and the relaxation keeps the starting symmetry unless such an order lowers it. All this is at 0 K, for perfectly ordered crystals, without zero-point energy, spin–orbit coupling, a Hubbard U or long-range dispersion forces."}, "structure": {"cell": {"a": 10.71, "b": 4.422, "c": 4.231}, "sites": [["Sr", "2a", 0, 0.2113, 0], ["B", "4b", 0.1215, 0.6743, 0.4717], ["B", "4b", 0.2491, 0.8222, 0.9954], ["O", "2a", 0, 0.7745, 0.579], ["O", "4b", 0.1349, 0.7265, 0.134], ["O", "4b", 0.1406, 0.356, 0.5436], ["O", "4b", 0.2228, 0.867, 0.6379]], "relaxed_in": "PBEsol", "starting_structure": "a measured one from the Crystallography Open Database", "before_relaxation": {"space_group": "Pmn2_1", "cell": {"a": 10.724, "b": 4.447, "c": 4.239}, "sites": [["Sr", "2a", 0, 0.212, 0], ["B", "4b", 0.122, 0.674, 0.469], ["B", "4b", 0.249, 0.821, 0.995], ["O", "2a", 0, 0.774, 0.576], ["O", "4b", 0.135, 0.726, 0.132], ["O", "4b", 0.141, 0.357, 0.541], ["O", "4b", 0.223, 0.868, 0.636]]}}, "values": {"volume_Å3_per_atom": 8.35, "density_g_per_cm3": 4.02, "formation_energy_eV_per_atom": -2.718, "band_gap_eV": 7.21, "least_direct_gap_eV": 7.58, "magnetic_order": "none"}, "measured": ["Measured at an unlisted temperature: a = 10.724 Å, b = 4.447 Å and c = 4.239 Å (Gaodeng Xuexiao Huaxue Xuebao 22, 154, 2001; COD 1532016). The relaxed volume is 0.9% smaller. In the measured cell, the relaxed fractional coordinates put every atom within 0.01 Å of its measured place."], "notes_on_the_results": {"notes": ["Relaxed SrB₄O₇: space group Pmn2_1, 24 atoms in the primitive cell, 8.35 Å³ per atom, 4.02 g/cm³", "Neighbours: Sr has 13 O at 2.53 to 3.12 Å [2 more O at 3.22 Å]. B1 and B2 have 4 O at 1.42 to 1.55 Å. O1 has 2 B at 1.45 Å (128° apart) and 1 Sr at 2.63 Å. O2 and O3 have 2 B at 1.42 to 1.45 Å (123 to 128° apart) and 2 Sr at 2.53 to 2.82 Å. O4 has 3 B (1 at 1.53 and 2 at 1.55 Å) and 1 Sr at 3.05 Å. The shortest Sr–B distance is 3.14 Å.", "Formation energy: −2.718 eV per atom, from fcc Sr (space group Fm-3m), α-rhombohedral B (space group R-3m) and O₂ molecules.", "Magnetism: no moments survive from a start with parallel spins.", "Band gap (PBEsol): 7.21 eV, indirect, from a point near k = (0.06, 0.5, 0.42) to Γ. The least direct gap is 7.58 eV, at Γ. Here k is in the reciprocal axes of the conventional cell."]}, "run_times": {"this_calculation": ["PBEsol single point, 2 runs (24 atoms): 14 s (60 k-points, spin-polarised) and 15 s (196 k-points) on 4 vCPUs (AMD EPYC).", "PBEsol relaxation (24 atoms, 60 k-points, 6 steps): 23 s on 4 vCPUs (AMD EPYC).", "PBEsol single point with band energies (24 atoms, 60 k-points, bands at 87 k-points): 17 s on 16 vCPUs (Intel Xeon).", "PBEsol single point with band energies, 2 runs (24 atoms, 60 k-points): 9 s (bands at 10 k-points) and 15 s (bands at 29 k-points) on 4 vCPUs (AMD EPYC).", "Together these used 9.6 vCPU-minutes."]}}